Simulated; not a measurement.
{"formula": "Sr2MgUO6", "space_group": "P2_1/c", "property": "relaxed structure and formation energy", "method": {"name": "r²SCAN", "program": "dft", "known_error": "On compounds of Pa to Cm in our tests, with or without rVV10, it missed over 50 measured formation enthalpies by 0.07 to 0.08 eV per atom and 147 volumes by 2.2% on average."}, "notes": ["A learned potential took the relaxation's first steps, and DFT finished it. No distortion of lower symmetry was looked for, except any that an order of spins or orbitals brings, so the crystal may be unstable against one.", "The values with spin–orbit coupling rest on a further run, with no atom moved. All the others leave it out. With Pa to Cm we haven't tested the coupling's effect on the formation energy against measurement, and it can differ much between functionals and between programs.", "The hull is built from a list of measured and predicted phases of these elements, in the same method. Most of those were relaxed by a learned potential and then loosely by DFT, which in a few left the potential's cell as it was.", "In our tests the cohesive energies of Th to Cm missed by up to 1 eV per atom.", "A label such as O1 counts that element's sites, in the structure's order.", "Our list of phases has no other structure of this formula, so none was compared.", "Uranium has no stable isotope, so this crystal is radioactive.", "Where empty 5f levels set the gap, that in r²SCAN can be far narrower than a hybrid functional's, and we haven't tested it against measurement.", "With spin–orbit coupling a gap in r²SCAN is usually too narrow, so it needn't be nearer the real one than the gap without."], "values": {"formation_energy_eV_per_atom": -3.306, "energy_above_hull_meV_per_atom": 9, "cohesive_energy_eV_per_atom": 6.09, "band_gap_eV": 2.38, "gap_is_direct": true, "least_direct_gap_eV": 2.38, "density_g_per_cm3": 6.42, "volume_Å3_per_atom": 13.79, "magnetic_order": "none", "formation_energy_with_spin_orbit_eV_per_atom": -3.335, "band_gap_with_spin_orbit_eV": 2.09, "least_direct_gap_with_spin_orbit_eV": 2.09, "dimensions_of_bonding": 3, "is_polar": false, "nearest_neighbours_Å": {"U–O": 2.08, "Mg–O": 2.11, "Sr–O": 2.52}, "neighbours": {"Sr": "10 O at 2.52 to 3.30 Å [2 more O at 3.45 to 3.46 Å]", "Mg": "6 O at 2.11 Å [MgO₆ octahedron]", "U": "6 O at 2.08 Å [UO₆ octahedron]", "O1": "1 U at 2.08 Å, 1 Mg at 2.11 Å and 3 Sr (1 at 2.55, 1 at 2.79 and 1 at 2.87 Å)", "O2": "1 U at 2.08 Å, 1 Mg at 2.11 Å and 3 Sr (1 at 2.55, 1 at 2.77 and 1 at 2.91 Å)", "O3": "1 U at 2.08 Å, 1 Mg at 2.11 Å and 4 Sr (2 at 2.52 to 2.65 and 2 at 3.25 to 3.30 Å)"}, "shortest_distances_of_other_pairs_Å": {"Sr–Mg": 3.4, "Sr–U": 3.41}, "lowest_mixture_of_other_formulas": [{"formula": "Sr2UO5", "space_group": "P2_1/c", "share_of_atoms": 0.8, "formation_energy_eV_per_atom": -3.401, "structure_is_from": "the Materials Project"}, {"formula": "MgO", "space_group": "Fm-3m", "share_of_atoms": 0.2, "formation_energy_eV_per_atom": -2.973, "structure_is_from": "the Materials Project"}], "energy_above_that_mixture_meV_per_atom": 9}, "structure": {"cell": {"a": 5.789, "b": 5.823, "c": 10.009, "beta": 125.16}, "sites": [["Sr", "4e", 0.2412, 0.0332, 0.7487], ["Mg", "2a", 0, 0, 0], ["U", "2d", 0.5, 0, 0.5], ["O", "4e", 0.1779, 0.2122, 0.462], ["O", "4e", 0.2468, 0.7167, 0.4592], ["O", "4e", 0.3268, 0.0186, 0.2518]], "relaxed_in": "r²SCAN", "before_relaxation": {"source": "a calculated one from the Materials Project", "space_group": "P2_1/c", "cell": {"a": 5.851, "b": 5.876, "c": 10.097, "beta": 125.11}, "sites": [["Sr", "4e", 0.2386, 0.0317, 0.7478], ["Mg", "2a", 0, 0, 0], ["U", "2d", 0.5, 0, 0.5], ["O", "4e", 0.1797, 0.2151, 0.4598], ["O", "4e", 0.241, 0.721, 0.4561], ["O", "4e", 0.3324, 0.019, 0.253]]}}, "notes_on_the_results": {"notes": ["Through its 10 O, Sr shares faces with 2 Sr, 2 Mg and 2 U, edges with 4 Sr, 2 Mg and 2 U, and corners with 8 Sr. Through its 6 O, Mg shares faces with 4 Sr, edges with 4 Sr, and corners with 6 U. Through its 6 O, U shares faces with 4 Sr, edges with 4 Sr, and corners with 6 Mg.", "The formation energy is relative to fcc Sr (ferromagnetic in r²SCAN, unlike the real metal; the moments lower that metal by about 8 meV per Sr atom), hcp Mg, α-U and O₂ molecules.", "The relaxed crystal is itself among the listed phases, one from the Materials Project, and the Materials Project or the COD lists a sample in its space group.", "No moments survive from a start with parallel spins.", "The band gap is direct, at the zone-boundary point k = (0.5, 0, 0). Here k is in the reciprocal axes of the conventional cell."]}, "run_times": {"relaxation_and_ground_state": ["r²SCAN single point, 2 runs (20 atoms): 10 s (24 k-points) and 37 s (36 k-points, spin-polarised) on 4 vCPUs (AMD EPYC).", "r²SCAN single point (20 atoms, 150 k-points): 11 s on 16 vCPUs (AMD EPYC).", "r²SCAN relaxation (20 atoms, 36 k-points, 7 steps): 26 s on 16 vCPUs (AMD EPYC).", "r²SCAN single point with band energies, 2 runs (20 atoms, 36 k-points): 8 s (bands at 37 k-points) and 12 s (bands at 98 k-points) on 16 vCPUs (AMD EPYC).", "r²SCAN+SOC single point with band energies, 2 runs (20 atoms, 24 k-points): 44 s (bands at 13 k-points) and 9.8 min (with a search for the band edges over many further k-points) on 16 vCPUs (AMD EPYC).", "Together these used 3.1 vCPU-hours."]}}